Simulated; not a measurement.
{"formula": "Ta2Fe5AlB2", "space_group": "P4/mbm", "property": "Bader charges", "method": {"name": "r²SCAN, with Bader's analysis of the density", "program": "our DFT code", "known_error": "In our tests on over 100 crystals, our DFT code's and VASP's mean charges of an element differed by 0.01 e in the median, and by about 0.3 e at most, in perchlorates, where our DFT code's match a calculation with all the electrons."}, "notes": ["Sites are numbered by element in the order of the structure's list, and are given only where an element's atoms differ by 0.05 e or more.", "A Bader charge is not an oxidation state: in a salt it's usually smaller, and in an alloy it also counts how the atoms share the space.", "Our own script averages the atoms' charges, and gives any maximum of the density on a bond between two like atoms of a non-metal or metalloid to those atoms.", "Electrons between the atoms, as in an electride, count as an atom's unless the density has a maximum there.", "The values leave out spin–orbit coupling.", "The remaining notes are on the crystal's structure and ground state.", "r²SCAN puts the magnetic metals Cr, Fe and Co too low in energy beside many of their compounds, so one that has been made can seem unstable, most of all where that element is among its competing phases."], "caution": "The crystal's structure or ground state is in some doubt; see the notes after the results.", "values": {"mean_charges_e": {"Ta": 1.35, "Fe": -0.63, "Al": 1.89, "B": -0.74}, "charges_of_unlike_sites_e": {"Fe1": -0.23, "Fe2": -0.73}, "mean_basin_volumes_Å3": {"Ta": 12.4, "Fe": 12.3, "Al": 5.5, "B": 7.9}}, "structure": {"cell": {"a": 8.608, "c": 2.899}, "sites": [["Ta", "4g", 0.1775, 0.6775, 0], ["Fe", "2c", 0, 0.5, 0.5], ["Fe", "8j", 0.0681, 0.2201, 0.5], ["Al", "2a", 0, 0, 0], ["B", "4g", 0.3785, 0.8785, 0]], "relaxed_in": "r²SCAN", "starting_structure": "a calculated one from the Alexandria database"}, "ground_state": {"method": "r²SCAN", "program": "our DFT code", "energy_above_hull_meV_per_atom": 138, "magnetic_order": "ferromagnetic", "kind_of_order_is_decided_in_this_method": false}, "notes_on_the_results": {"notes": ["The remaining notes are on the crystal's structure and ground state.", "The magnetic order is undecided, since the lowest states are too close to rank with confidence. DFT often gives a metal weak moments that the real one lacks, so this one's may not be real."]}, "run_times": {"this_property": ["Our DFT code, r²SCAN single point with Bader charges (20 atoms, 384 k-points, spin-polarised): 68 s on 16 vCPUs (AMD EPYC)."]}}